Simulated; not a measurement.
{"reaction": "AlEt2Cl + NH3 → AlEtCl(NH2) + C2H6", "what": "Exchange of Et in chlorodiethylaluminium with NH3, in the gas", "ligands": {"Et": "ethyl", "NH2": "amido"}, "about": "Each species is calculated as one uncharged molecule in vacuum, in its lowest form found, whatever its form in a real solid, liquid or vapour. Molecules are chosen to fill series, and some have never been made.", "series": ["Exchange of Et in AlEt2Cl with a co-reactant, in the gas"], "method": {"program": "The DFT code, in Gaussian basis sets, with all electrons and scalar relativity (X2C).", "structures": "Shapes, conformers and spins were searched with the learned potential OrbMol-v2. The lowest few of each spin were then relaxed in PBE0-D3(BJ), which also gave the harmonic vibrations. That used x2c-TZVPPall on C and H, and the energies' basis on other atoms.", "energies": "Single points on those structures, each with a search for lower electronic states, in x2c-TZVPPall (quadruple zeta from K on) with added diffuse functions, and with no counterpoise correction. Open shells are unrestricted, and so is a singlet where that lowers it. Each species has the spin that is lowest in ωB97M-V, which is the main method. ωB97M(2) is a double hybrid.", "CCSD(T)": "On restricted Hartree–Fock orbitals, in x2c-TZVPPall, plus MP2's change on going to x2c-QZVPPall with added diffuse functions. Hf to Hg instead have cc-pwCVTZ-PP and cc-pwCVQZ-PP, with core potentials. The valence is correlated, with any shells just under it, and the rest is frozen. It isn't extrapolated to a complete basis.", "thermal_terms": "An ideal gas at 1 bar, of rigid rotors with PBE0-D3(BJ)'s unscaled harmonic vibrations. The entropy of modes under about 100 cm⁻¹ is damped by Grimme's formula. Only one conformer counts, so entropies and free energies of floppy molecules are rough. All the methods share these terms, and the spin–orbit shift.", "charges_and_bond_orders": "Intrinsic charges and spin populations come from the DFT code's own form of intrinsic atomic orbitals, and bond orders are Wiberg–Mayer indices in similar orbitals.", "spin_orbit_coupling": "Only degenerate radicals' first-order lowering is counted, from their PBE0 orbitals, or for a free atom from the DFT code's built-in PBE atom."}, "check_against_measurements": "This reaction counts as unchecked, as the check had too few cases like it. On 30 measured exchange enthalpies (nearly all the mean, per ligand, of replacing all of a centre's halides, methyls or hydrides with HF or water), ωB97M-V is off by a mean of 5 kJ/mol (11%), and passes the marks that were set beforehand.", "check_of_the_search": "Of 139 random reactions that were searched again, with 2.5 times the effort and other random starts, 0 of 263 species and 2 of 32 saddles came out over 4 kJ/mol lower. The largest fall in a barrier was 41 kJ/mol (13%). The reaction enthalpies moved by a mean of 0.1 kJ/mol (0.04%). That leaves out 1 whose repeat hadn't ended.", "products_less_reactants": {"enthalpy_at_298_K_kJ_per_mol": {"ωB97M-V": -102.0, "PBE0-D3(BJ)": -98.2, "r²SCAN-D4": -105.7, "ωB97M(2)": -103.6, "CCSD(T)": -105.4}, "agreement": "The 5 values agree on its sign. They span 7 kJ/mol, or 7% of ωB97M-V's.", "its_parts_kJ_per_mol": {"ωB97M-V electronic energy": -103.4, "spin–orbit shift": 0.0, "PBE0-D3(BJ) zero-point energy": 4.6, "heating to 298 K": -3.2}, "PBE0-D3(BJ)_entropy_at_298_K_J_per_mol_K": -1, "ωB97M-V_Gibbs_energy_at_1_bar_kJ_per_mol": {"298 K": -102, "500 K": -103, "700 K": -104}, "D3(BJ)_dispersion's_part_of_PBE0's_value_kJ_per_mol": 3.5}, "barrier": {"path": "One step, in the reactant's spin, in which one molecule of the co-reactant binds to the centre, and passes a hydrogen to the leaving ligand's donor atom. No other mechanism was searched, and one may be faster. Any complex of the two reactants isn't calculated here. Where a Lewis acid meets a base such as NH3 or H2O, the barrier from their complex can be higher by 100 kJ/mol or more.", "search": "It's the lowest found in 24 tries with the learned potential OrbMol-v2, refined in PBE0-D3(BJ). Only the potential's own saddle, which lies close by, was followed downhill to both sides.", "check_against_measurements": "This kind of step is unchecked, as the check had no such case. A check on 9 measured activation energies (of β-hydride elimination from alkyls of B, Al and Ga, and of the decay of SiH4, Si2H6 and GeH4) missed its marks, as only 5 gave a saddle in PBE0. With ωB97M-V added for such saddles, 9 of the same cases give one, and ωB97M-V is off by a mean of 10 kJ/mol (6.3%), and most on Si2H6, whose saddle lies under its products. Its changes between like molecules are 83% off, and too few are clear for a verdict.", "from_the_separate_reactants_to_the_saddle_without_tunnelling": {"enthalpy_at_298_K_kJ_per_mol": {"ωB97M-V": 14.0, "PBE0-D3(BJ)": -0.8, "r²SCAN-D4": -7.6, "ωB97M(2)": 17.3, "CCSD(T)": 15.0}, "agreement": "The 5 values disagree on its sign. They span 25 kJ/mol, or 178% of ωB97M-V's.", "its_parts_kJ_per_mol": {"ωB97M-V electronic energy": 20.8, "spin–orbit shift": 0.0, "PBE0-D3(BJ) zero-point energy": -1.4, "heating to 298 K": -5.4}, "PBE0-D3(BJ)_entropy_at_298_K_J_per_mol_K": -155, "ωB97M-V_Gibbs_energy_at_1_bar_kJ_per_mol": {"298 K": 60, "500 K": 91, "700 K": 122}, "D3(BJ)_dispersion's_part_of_PBE0's_value_kJ_per_mol": -11.5}, "saddle_in_PBE0-D3(BJ)": {"imaginary_wavenumber_cm⁻¹": 1444, "breaking": [{"bond": "N–H", "length_Å": 1.33, "order": 0.41}, {"bond": "Al–C", "length_Å": 2.15, "order": 0.35}], "forming": [{"bond": "C–H", "length_Å": 1.44, "order": 0.37}, {"bond": "Al–N", "length_Å": 1.902, "order": 0.52}], "moving_hydrogen's_intrinsic_charge_e": 0.28, "centre's_intrinsic_charge_e": 1.14, "atoms_Å": "Al 0.000 0.000 0.000; C -2.739 -0.999 0.309; C -1.307 -1.196 0.811; H -3.082 0.025 0.476; H -3.449 -1.665 0.806; H -2.820 -1.190 -0.765; H -0.993 -2.235 0.648; H -1.272 -1.050 1.897; C 1.036 0.477 -3.041; C 0.348 -0.474 -2.068; H 0.870 1.516 -2.751; H 2.117 0.314 -3.054; H 0.678 0.357 -4.066; H 0.448 -1.519 -2.378; H -0.741 -0.298 -2.112; Cl -0.299 2.106 0.061; N 1.846 -0.412 0.197; H 1.338 -0.547 -1.024; H 2.533 0.321 0.303; H 2.174 -1.254 0.650"}}, "rates": {"method": "Transition-state theory for this one path, with no tunnelling or recrossing, for a free precursor molecule in 100 Pa of the co-reactant. It's capped where the step or its reverse would outrun the collisions of hard spheres 5 Å across. Where the two bind by over about 90 kJ/mol, most of the precursor can be held as their complex, and reacts more slowly than this. It's the forward rate alone, in the high-pressure limit, so a small molecule at a reactor's pressure can be far slower, and a surface far faster. The rates aren't checked against measurements, and an error of 10 kJ/mol changes one 8-fold at 300 °C. The methods share their entropies, whose error can be tenfold too, and isn't in the spread.", "200 °C": {"log10_of_the_rate_per_s": {"ωB97M-V": 0.4, "PBE0-D3(BJ)": 2.0, "r²SCAN-D4": 2.8, "ωB97M(2)": 0.0, "CCSD(T)": 0.3}, "spread_across_methods_in_powers_of_ten": 2.7, "in_ωB97M-V": {"set_by": "the saddle", "ΔH_kJ_per_mol": 15, "log10_of_the_prefactor_of_exp(−ΔH/RT)_per_s": 2.0}}, "300 °C": {"log10_of_the_rate_per_s": {"ωB97M-V": 0.7, "PBE0-D3(BJ)": 2.1, "r²SCAN-D4": 2.7, "ωB97M(2)": 0.4, "CCSD(T)": 0.7}, "spread_across_methods_in_powers_of_ten": 2.3, "in_ωB97M-V": {"set_by": "the saddle", "ΔH_kJ_per_mol": 15, "log10_of_the_prefactor_of_exp(−ΔH/RT)_per_s": 2.1}}, "400 °C": {"log10_of_the_rate_per_s": {"ωB97M-V": 1.0, "PBE0-D3(BJ)": 2.2, "r²SCAN-D4": 2.7, "ωB97M(2)": 0.8, "CCSD(T)": 0.9}, "spread_across_methods_in_powers_of_ten": 1.9, "in_ωB97M-V": {"set_by": "the saddle", "ΔH_kJ_per_mol": 16, "log10_of_the_prefactor_of_exp(−ΔH/RT)_per_s": 2.3}}}, "species": [{"species": "AlEt2Cl", "name": "chlorodiethylaluminium", "formula": "C4H10AlCl", "spin": "singlet", "starts_relaxed": {"by the learned potential": 32, "by DFT, until clearly higher": 3}, "in_PBE0-D3(BJ)": {"bonds_to_the_centre": [{"ligand": "Et", "count": 2, "distances_Å": {"Al–C": 1.952}, "bond_order": 0.82, "relaxed_force_constant_N_per_m": 226, "ligand's_intrinsic_charge_e": -0.35}, {"ligand": "Cl", "count": 1, "distances_Å": {"Al–Cl": 2.116}, "bond_order": 0.94, "relaxed_force_constant_N_per_m": 231, "ligand's_intrinsic_charge_e": -0.39}], "angles_degrees": {"C–Al–C": [125], "C–Al–Cl": [117, 118]}, "centre's_charge_e": {"intrinsic": 1.09, "Bader": 2.29}, "dipole_moment_D": 2.15, "highest_filled_level_eV": -7.33, "orbital_gap_eV": 6.66, "zero_point_energy_kJ_per_mol": 343.1, "entropy_at_298_K_J_per_mol_K": 403, "strongest_harmonic_infrared_bands_[cm⁻¹,km/mol]": [[629, 142], [650, 62], [3040, 85], [3105, 56], [3118, 48]], "atoms_Å": "Al 0.000 0.000 0.000; C -1.212 -0.624 2.640; C -1.010 -1.144 1.218; H -0.259 -0.453 3.144; H -1.787 -1.323 3.253; H -1.741 0.331 2.646; H -1.979 -1.345 0.743; H -0.510 -2.121 1.235; C 1.239 0.587 -2.637; C 0.426 -0.441 -1.853; H 0.726 1.549 -2.689; H 2.206 0.776 -2.167; H 1.431 0.261 -3.662; H 0.940 -1.410 -1.845; H -0.525 -0.645 -2.362; Cl 0.682 1.860 0.745"}}, {"species": "NH3", "name": "ammonia", "formula": "H3N", "smiles": "N", "spin": "singlet"}, {"species": "AlEtCl(NH2)", "name": "amidochloro(ethyl)aluminium", "formula": "C2H7AlClN", "spin": "singlet", "starts_relaxed": {"by the learned potential": 32, "by DFT, until clearly higher": 3}, "in_PBE0-D3(BJ)": {"bonds_to_the_centre": [{"ligand": "Et", "count": 1, "distances_Å": {"Al–C": 1.945}, "bond_order": 0.82, "relaxed_force_constant_N_per_m": 234, "ligand's_intrinsic_charge_e": -0.35}, {"ligand": "Cl", "count": 1, "distances_Å": {"Al–Cl": 2.107}, "bond_order": 0.93, "relaxed_force_constant_N_per_m": 242, "ligand's_intrinsic_charge_e": -0.39}, {"ligand": "NH2", "count": 1, "distances_Å": {"Al–N": 1.761}, "bond_order": 0.95, "relaxed_force_constant_N_per_m": 402, "ligand's_intrinsic_charge_e": -0.4}], "angles_degrees": {"C–Al–Cl": [121], "C–Al–N": [123], "Cl–Al–N": [116]}, "centre's_charge_e": {"intrinsic": 1.14, "Bader": 2.36}, "dipole_moment_D": 2.31, "highest_filled_level_eV": -7.64, "orbital_gap_eV": 7.01, "zero_point_energy_kJ_per_mol": 242.2, "entropy_at_298_K_J_per_mol_K": 366, "strongest_harmonic_infrared_bands_[cm⁻¹,km/mol]": [[412, 131], [694, 168], [844, 122], [1561, 60], [3035, 51]], "atoms_Å": "Al 0.000 0.000 0.000; C 1.367 -1.849 1.822; C 0.352 -0.707 1.778; H 1.037 -2.707 1.231; H 2.338 -1.543 1.426; H 1.535 -2.207 2.841; H 0.683 0.124 2.411; H -0.602 -1.024 2.213; Cl -1.428 1.518 -0.309; N 0.842 -0.574 -1.436; H 1.545 -1.294 -1.438; H 0.688 -0.233 -2.370"}}, {"species": "C2H6", "name": "ethane", "formula": "C2H6", "smiles": "CC", "spin": "singlet"}], "run_times": ["search over shapes, conformers and spins, with the learned potential OrbMol-v2, 4 runs (4 to 16 atoms): 11 to 121 s each on 4 vCPUs (AMD EPYC, Intel Xeon).", "PBE0-D3(BJ) relaxations and vibrations, in the DFT code (16 atoms): 151 s on 8 vCPUs (Intel Xeon).", "single points in four functionals, with PBE0's charges and bond orders, in the DFT code, 2 runs (16 to 20 atoms): 56 to 97 s each on 8 vCPUs (AMD EPYC).", "PBE0-D3(BJ) relaxations and vibrations, in the DFT code, 3 runs (4 to 12 atoms): 7 to 94 s each on 4 vCPUs (AMD EPYC).", "single points in four functionals, with PBE0's charges and bond orders, in the DFT code, 3 runs (4 to 12 atoms): 15 to 58 s each on 4 vCPUs (AMD EPYC).", "CCSD(T) in a triple-zeta basis, and MP2 in a quadruple-zeta one, in the DFT code, 3 runs (12 to 20 atoms): 32 to 225 s each on 16 vCPUs (AMD EPYC, Intel Xeon).", "CCSD(T) in a triple-zeta basis, and MP2 in a quadruple-zeta one, in the DFT code, 2 runs (4 to 8 atoms): 3 to 8 s each on 4 vCPUs (AMD EPYC).", "search for the saddle point, with the learned potential OrbMol-v2 (20 atoms): 502 s on 4 vCPUs (AMD EPYC).", "PBE0-D3(BJ) saddle search and vibrations, in the DFT code (20 atoms): 82 s on 8 vCPUs (AMD EPYC)."]}